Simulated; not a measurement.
{"formula": "CuV4O11", "space_group": "Cm", "property": "magnetic ground state among collinear orders", "method": {"name": "r²SCAN", "program": "dft", "known_error": "On insulators without a U in our tests, it told rightly whether a magnet has a net moment or is an antiferromagnet in 124 of 135, missed measured ordered moments by 0.4 μB on average, and gave an order to 9 of 22 that really have none."}, "notes": ["The moments are spins alone, and a site's is that within a sphere whose radius is about 0.4 of its atom's shortest bond.", "A label such as O1 counts that element's sites, in the structure's order."], "caution": "Some of these results are doubtful; see the notes after them.", "structure": {"cell": {"a": 15.098, "b": 3.519, "c": 7.192, "beta": 105.97}, "sites": [["Cu", "2a", 0, 0, 0], ["V", "2a", 0.1112, 0, 0.667], ["V", "2a", 0.3372, 0, 0.6905], ["V", "2a", 0.6725, 0, 0.3565], ["V", "2a", 0.8771, 0, 0.3373], ["O", "2a", 0.0049, 0, 0.5219], ["O", "2a", 0.0957, 0, 0.8857], ["O", "2a", 0.1893, 0, 0.4346], ["O", "2a", 0.2622, 0, 0.8146], ["O", "2a", 0.3767, 0, 0.4111], ["O", "2a", 0.4421, 0, 0.8529], ["O", "2a", 0.5734, 0, 0.1948], ["O", "2a", 0.6391, 0, 0.6125], ["O", "2a", 0.7537, 0, 0.2233], ["O", "2a", 0.828, 0, 0.601], ["O", "2a", 0.9155, 0, 0.147]], "relaxed_in": "r²SCAN", "starting_structure": "a calculated one from the Materials Project"}, "values": {"magnetic_order": "ferromagnetic", "kind_of_order_is_decided_in_this_method": false, "net_moment_μB_per_formula_unit": 1.0, "magnetisation_T": 0.063, "site_moments_μB": {"Cu": 0.66, "O1": 0.03, "O2": 0.07, "O6": 0.07, "O11": 0.05}, "list_of_orders": [{"order": "parallel spins", "energy_meV_per_magnetic_atom": 0}, {"order": "spins opposed in none of the Cu–Cu pairs at 3.52 Å, none at 7.19 Å and all at 7.75 Å", "energy_meV_per_magnetic_atom": 0.1}, {"order": "spins opposed in none of the Cu–Cu pairs at 3.52 Å, all at 7.19 Å and all at 7.75 Å", "energy_meV_per_magnetic_atom": 0.3}, {"order": "spins opposed in none of the Cu–Cu pairs at 3.52 Å, all at 7.19 Å and none at 7.75 Å", "energy_meV_per_magnetic_atom": 0.4}, {"order": "spins opposed in all of the Cu–Cu pairs at 3.52 Å, none at 7.19 Å and half at 7.75 Å", "energy_meV_per_magnetic_atom": 3.0}]}, "ground_state": {"method": "r²SCAN", "program": "dft", "energy_above_hull_meV_per_atom": 33}, "notes_on_the_results": {"notes": ["By their coarse meshes of k-points, the list's energies can be several meV off.", "The magnetic order is undecided, since the lowest states are too close to rank with confidence. One of them has opposed spins and no net moment, and the values are for another.", "This is the lowest state found from nine collinear starts. The list's distances and energies, per Cu, are from rougher runs with fewer k-points, on the structure relaxed from parallel spins. With the full k-points, and relaxed only where that promised a gain, the best other state lies 0.2 meV per Cu higher. In the rougher runs, an opposed order at +1.8 meV per Cu has a gap in r²SCAN that is 0.13 eV wider than parallel spins'. The list leaves out further states, from +1.6 up.", "Without a U, the gap in r²SCAN of a compound with moments on an open d shell can be several times too narrow."]}}